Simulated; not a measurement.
{"formula": "Cu2HgSiTeS3", "space_group": "Cm", "property": "point defect", "of": {"defect": "Li on Hg's site"}, "method": {"name": "HSE06 supercell at one k-point, with the atoms held where r²SCAN left them after a search in PBEsol, and corrected for its size", "program": "VASP 6.6.1, with our DFT code for the band gap and the permittivities, our DFT code for the step to the valence-band top, and pydefect 0.10.1 for the correction", "known_error": "Only two deep acceptors' levels were checked, which were 0.06 and 0.13 eV deeper than measured. Any check of this hybrid's levels against measurement, here or in the notes, used r²SCAN's step from the supercell's highest filled level to the valence-band top. None was repeated with the hybrid's own step, which is used here. That step is calculated in our DFT code, and is taken to be the same in VASP."}, "notes": ["Charges from +1 to −1 were calculated, in a supercell of 48 atoms whose images lie 10.3 Å apart. There, at one mean-value k-point, away from Γ, VASP relaxed eight defect structures with PBEsol, and then, with r²SCAN, the best at each charge that the defect held. A relaxation stops, often at its first step in the second functional, once it is predicted to gain under 4 meV more in the first or 8 meV in the second, and that gain is counted. One that runs out of steps may have up to 50 meV left. The size correction (after Kumagai and Oba) uses a static permittivity of 12 to 21 by axis.", "Only the nearest neighbours are listed, so longer bonds may be left out.", "The remaining notes are on the crystal's structure and ground state.", "r²SCAN puts Cu's and Ag's filled d levels too high, so such a compound's gap is typically 0.6 to 1.1 eV too narrow, and can close."], "caution": "Some of these results are doubtful; see the notes after them.", "values": {"host_band_gap_eV": 1.21, "stable_charges": [0, -1], "transition_levels": [{"charges": "0/-1", "above_valence_band_eV": null, "below_conduction_band_eV": null}]}, "structure": {"cell": {"a": 8.026, "b": 7.975, "c": 6.559, "beta": 125.86}, "sites": [["Cu", "4b", 0, 0.2242, 0], ["Hg", "2a", 0.4974, 0, 0.4831], ["Si", "2a", 0.9566, 0, 0.454], ["Te", "2a", 0.341, 0, 0.7563], ["S", "2a", 0.8876, 0, 0.7272], ["S", "4b", 0.348, 0.2834, 0.2122]], "relaxed_in": "r²SCAN", "starting_structure": "a calculated one from the Open Quantum Materials Database"}, "ground_state": {"method": "r²SCAN", "program": "our DFT code", "energy_above_hull_meV_per_atom": 91, "magnetic_order": "none"}, "notes_on_the_results": {"notes": ["VASP then ran HSE06 on two of the defect's structures and on the perfect cell, with the atoms held. Those are the states that were stable in r²SCAN or might become so, and the hybrid hasn't tested any other charge. The valence-band top is the perfect cell's highest level, moved by HSE06's own step from its k-point to the true top, and the gap of 1.2 eV is HSE06's by our DFT code. These values leave out spin–orbit coupling, which hardly changes the ground state's gap. The step from the perfect cell's highest filled level to the valence-band top is 0.20 eV, by two HSE06 runs in our DFT code on r²SCAN's structures: the perfect supercell at its one k-point, and the crystal's own cell on a k-mesh. Having only one k-point shifts that level, usually downwards through the exact exchange, and counting the step from it cancels that error.", "A carrier that is widely spread in r²SCAN isn't shown to be localised in the hybrid. In so small a cell its exchange with itself and the size correction then make its level too deep, so that isn't settled. In our tests such acceptors came out 0.15 to 0.35 eV deeper than measured.", "As the Fermi level rises through the gap, the defect's charge goes from 0 to −1. (0/−1) isn't settled, and came out 0.12 eV above the valence-band top and 1.09 eV below the conduction-band bottom. No positive state was found to be stable in the gap.", "Counting from the valence-band top, the study from r²SCAN's energies, in the same gap, has (0/−1) not settled.", "At a charge of −1, it has 3 S at 2.47 to 2.55 Å and 1 Te at 2.75 Å, where Hg had 3 S at 2.55 to 2.68 Å and 1 Te at 2.72 Å, and lies 0.4 Å off the site. At a charge of 0, with one unpaired electron and 75% of the atoms' spin on two Te, four Cu and two S, it has 3 S at 2.47 to 2.55 Å and 1 Te at 2.75 Å, where Hg had 3 S at 2.55 to 2.68 Å and 1 Te at 2.72 Å, and lies 0.4 Å off the site.", "At a charge of 0 the structure wasn't relaxed in the hybrid, and may spread the hole too far in so polar a crystal, so its level may be deeper."]}, "run_times": {"this_property": ["Our DFT code, r²SCAN single point (8 atoms, 60 k-points): 6 s on 4 vCPUs (AMD EPYC 9R45).", "Our DFT code, HSE06 single point with band energies (8 atoms, 80 k-points, bands at 2 k-points): 82 s on 16 vCPUs (Intel Xeon).", "Our DFT code, r²SCAN single point with band energies (8 atoms, 5×5×5 k-mesh, bands at 4 k-points): 12 s on 4 vCPUs (Intel Xeon).", "Our DFT code, r²SCAN DFPT Γ-point phonons, permittivity and Born charges with their ground state (8 atoms, 245 k-points, further k-points of its own for the field's response): 90 s on 16 vCPUs (AMD EPYC).", "pydefect, finite-size charge corrections, 12 runs: 2 to 3 s each on 4 vCPUs, summing to 28 s.", "Our DFT code, HSE06 single point of the perfect supercell for the step to the valence-band top (48 atoms, 1 k-point): 66 s on 16 vCPUs (Intel Xeon).", "Our DFT code, HSE06 single point with band edges for the step to the valence-band top (8 atoms, 125 k-points): 32 s on 16 vCPUs (Intel Xeon).", "Its runs, timed or not, include those on the perfect crystal, and the semilocal search for the defect's structures."]}}